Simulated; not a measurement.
{"formula": "MnFeSiO4", "space_group": "Pnma", "property": "a calculation that gave no result", "of": {"calculation": "magnetocrystalline anisotropy", "settings": {"functional": "r2SCAN", "self-consistent": false}}, "method": {"name": "magnetocrystalline anisotropy, for the crystal as relaxed in r²SCAN+U (U = 1.7 eV on Mn and 2.5 eV on Fe)", "program": "dft"}, "notes": ["The remaining notes are on the crystal's structure and ground state.", "In our tests on oxides, the gap in r²SCAN with a U missed measured ones by 0.5 eV on average, and was about as often too wide as too narrow.", "r²SCAN+U can choose the wrong magnetic order, or give one to a crystal that really has none."], "structure": {"cell": {"a": 10.438, "b": 6.2, "c": 4.881}, "sites": [["Mn", "4a", 0, 0, 0], ["Fe", "4c", 0.2184, 0.25, 0.4817], ["Si", "4c", 0.3998, 0.25, 0.9311], ["O", "4c", 0.0451, 0.25, 0.7062], ["O", "4c", 0.4048, 0.25, 0.2627], ["O", "8d", 0.1686, 0.5387, 0.2912]], "relaxed_in": "r²SCAN+U (U = 1.7 eV on Mn and 2.5 eV on Fe)", "starting_structure": "a calculated one from the Materials Project"}, "ground_state": {"method": "r²SCAN+U", "program": "dft", "energy_above_hull_meV_per_atom": 8, "magnetic_order": "antiferromagnetic"}, "notes_on_the_results": {"notes": ["The anisotropy is not settled, since the spins' response to spin–orbit coupling comes out unstable. An unstable response may be the method's fault, or the calculated collinear order may be no minimum."]}, "run_times": {"this_calculation": ["r²SCAN single point with force-theorem magnetic anisotropy, stopped by an error, 3 runs (28 atoms, 32 k-points, spin-polarised): 55 s to 2.3 min each on 16 vCPUs (AMD EPYC), summing to 4.2 min."]}}